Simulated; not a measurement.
{"formula": "Y4Mg5Ag", "space_group": "C2/m", "property": "orbital make-up of the electronic states", "method": {"name": "r²SCAN, with Löwdin's projections of the states", "program": "our DFT code", "known_error": "In our tests on 61 crystals, our DFT code and VASP agreed within 0.05 eV on a centre and 1 point on a share nine times in ten, but another choice of orbitals often changes a share by 10 to 60% of itself, and typically moves a centre by 0.1 eV, or by 0.3 for an early metal's d and 0.7 for a metal's p."}, "notes": ["Our DFT code projects the states on free atoms' orbitals, made orthogonal by Löwdin's method, and our own script averages over energy, so counts and shares are approximate.", "A shell's centre is the mean energy of the middle 80% of its filled states, over all its element's atoms, and its marks are the means around their 10% and 90% points. Its count includes its share of the bonds, so a formally empty shell has one too.", "Energies are from the Fermi level, and states are counted down to −12 eV, or −17 for Y 4d. A shell may have gaps between its marks, so its centre is a mean and needn't be a level. Weight in a distant band can pull a mark far out, and the centre too.", "Densities of states are of both spins, and are converged to about 5%, except beside narrow peaks and in dips. Those at the Fermi level are averaged over about 0.1 eV, so beside a steep edge they take in its tail.", "The rest of the states lies in shells that aren't named, such as most elements' outer s, or in no orbital, as between the atoms. Most metals' empty p shells aren't projected on, so their neighbours' counts and shares take in part of that weight.", "The d shell of Y is wide enough to take in part of the neighbours' states, so its weight in the filled states and at the Fermi level can be too high."], "values": {"filled_shells": {"Y 4d": {"electrons_per_atom": 2.5, "centre_eV": -1.23, "lower_mark_eV": -3.3, "upper_mark_eV": -0.2}, "Ag 4d": {"electrons_per_atom": 9.8, "centre_eV": -4.99, "lower_mark_eV": -5.1, "upper_mark_eV": -4.7}}, "states_at_the_fermi_level_per_eV_per_atom": 0.72, "mean_states_per_eV_per_atom_in_ranges_from_the_fermi_level": {"−1.5 to 0 eV": 0.7, "−0.3 to 0 eV": 0.73, "0 to 0.3 eV": 0.75, "0 to 1.5 eV": 0.7}, "shares_at_the_fermi_level_percent": {"Y 4d": 71, "Ag 4d": 1, "the rest": 28}, "states_at_the_fermi_level_per_eV_per_atom_of_its_element": {"Y 4d": 1.27, "Ag 4d": 0.065}}, "structure": {"cell": {"a": 15.661, "b": 5.206, "c": 6.592, "beta": 106.15}, "sites": [["Y", "4i", 0.1887, 0, 0.7935], ["Y", "4i", 0.405, 0, 0.6013], ["Mg", "2a", 0, 0, 0], ["Mg", "4i", 0.1976, 0, 0.2904], ["Mg", "4i", 0.3991, 0, 0.0753], ["Ag", "2c", 0, 0, 0.5]], "relaxed_in": "r²SCAN", "starting_structure": "a calculated one from the Alexandria database"}, "ground_state": {"method": "r²SCAN", "program": "our DFT code", "energy_above_hull_meV_per_atom": 48, "magnetic_order": "none"}, "notes_on_the_results": {"notes": ["Within 1.5 eV of the Fermi level the density of states, per eV and atom and averaged over about 0.1 eV, is highest (0.90) at −0.35 eV. Within 1.5 eV of the Fermi level it is lowest (0.40) at the lower end of that range."]}, "run_times": {"this_property": ["Our DFT code, r²SCAN single point with density of states (10 atoms, 294 k-points, 2,156-point k-mesh for the density of states): 62 s on 16 vCPUs (AMD EPYC)."]}}